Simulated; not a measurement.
{"subject": "Diffusion of one Mn adatom on Ti(0001) under 3% of biaxial compression", "series": ["Adatoms on Ti(0001) under 3% of biaxial compression, in which the adatom changes", "Mn adatoms on Ti(0001), under strain, in which the biaxial strain changes"], "substrate": "The cell has Ti₆₄ and one adatom, in 11.26 × 11.26 Å at 60°, and is 22.2 Å high. It was cut from the hcp crystal (a = 2.901 Å in PBEsol, and r²SCAN+rVV10's c/a of 1.580), with close-packed rows along x, and its lowest 32 atoms are held. In PBEsol the slab's moments of over 0.3 μB are all parallel. The clean slab was relaxed in each semilocal method, also from one random shake, after which it distorted by up to 0.34 Å in PBEsol (which lowers the cell by 0.03 eV). Each method keeps its own lowest structure, and the others' began from r²SCAN+rVV10's. No other reconstruction was tried, whatever the real face does.", "method": {"PBEsol": "Plane-wave PAW in the DFT code, with a cutoff of 420 eV (the middle of a smooth one), 3 × 3 k-points centred on Γ, Gaussian smearing of 0.15 eV extrapolated to zero, and a dipole correction. Spin is collinear, with a free moment. Each site and saddle is converged to 0.03 eV/Å on DFT's own forces, and each saddle's DFT curvature along its path is negative or nearly zero, unless a doubt says otherwise. Forces had an SCF tolerance of 1e-6 eV an atom, which is looser than the default. Each energy had the default, and the program's search for lower electronic states. In a magnetic slab that search keeps the order of the slab's moments.", "r²SCAN+rVV10": "Converged in the same way at its own lattice constant (+0.9%), with a cutoff of 510 eV. PBEsol's points didn't give its barriers, so it had a search of its own, from those paths.", "RPBE": "Converged in the same way at its own lattice constant (+2.3%), with a cutoff of 420 eV. PBEsol's points didn't give its barriers, so it had a search of its own, from those paths.", "search": "The learned potential PET-OMat-S v1.0.0, corrected to this case's 245 PBEsol points, proposed the structures. From 25 unlike places it found 12 sites and traced 30 paths between sites, and 6 exchanges with one surface atom, of which DFT followed the lowest if it came within about 0.6 eV of the hops. Every energy here is DFT's, but which sites a saddle joins, and the stability of each point in other directions, rest on that corrected potential. An exchange that DFT didn't follow can still end far below the adatom's lowest site.", "left_out": "The energies have no zero-point or thermal part, and no spin–orbit coupling. The cell is neutral, and the surface has no defects but those named."}, "known_errors": ["No measurement on a strained, capped, alloyed or partly covered metal was compared. Against 87 measured barriers on flat faces, mostly of metals, r²SCAN+rVV10's median error is 26% (0.08 eV), more often too high than too low, which misses our mark of 20%. Between cases that share an adatom or a substrate and differ by over 0.1 eV, it has the right order in 169 of 186 pairs, with a mean error of 47% of the mean difference. The measurements have errors too, and those of different laboratories sometimes differ severalfold. On the 67 that all three have, the median errors are 25% in r²SCAN+rVV10, 26% in PBEsol and 19% in RPBE.", "Against 26 measured adsorption energies of metal atoms, nearly all on metals, r²SCAN+rVV10's median error is 26% (0.53 eV; always guessing the measured median gives 15%), and it binds too strongly in 21. That misses our mark of 10%.", "A harder search from other starts, begun on another potential, was made for 24 random cases of this sort. It changed none of 31 barriers by over 0.03 eV, and 2 more had a value in only one of the searches. Rearranged structures are only met by chance, and it met one over 0.1 eV below the usual search's lowest in 1 of those cases. In one its lowest site was 1.6 eV (20%) higher.", "In 15 random cases on flat metals, two more layers with a finer k-mesh and more vacuum changed barriers by a mean of 0.01 eV (2% of their mean size) and at most 0.03 eV, and adsorption energies by a mean of 0.04 eV (1% or less of their mean size) and at most 0.14 eV. In 1 case the larger cell gave no barrier. In one more the two cells' lowest sites were unlike structures, 2.8 eV apart.", "In 11 random cases on flat metals, a wider cell changed barriers by a mean of 0.01 eV (3% of their mean size) and at most 0.07 eV, and adsorption energies by a mean of 0.04 eV (1% of their mean size) and at most 0.11 eV. In one more the two cells' lowest sites were unlike structures, 1.1 eV apart."], "meanings": "An adsorption energy is from the clean slab and the free atom, and is negative where the atom binds. A barrier for hopping is the highest saddle on the lowest route that was found from the adatom's lowest site to a copy of it, less that site's energy. A structure counts as rearranged, and not as a site, if an atom of the slab has left its place, or if the adatom lies over 2 Å below where it would touch the slab from above (by covalent radii).", "doubts": ["Some of these results are doubtful; see the notes after them."], "energies_eV": {"barrier for hopping, in the easiest direction": {"PBEsol": 0.164, "RPBE": 0.011}, "adsorption energy": {"PBEsol": -3.87, "r²SCAN+rVV10": -3.34, "RPBE": -2.888}}, "not_found": ["r²SCAN+rVV10 has no barrier for hopping in the easiest direction, as it didn't converge on a saddle at the top of the path."], "agreement_between_methods": ["The barrier for hopping spans 0.153 eV among these 2 methods, or 175% of their mean size.", "The adsorption energy spans 0.982 eV among these 3 methods, or 29% of their mean size.", "They agree on the sign of each energy that more than one of them gives."], "rates_per_second": {"about": "At 25, 100, 250 and 400 °C, for crossing one copy of that saddle from the site that its barrier counts from, by transition-state theory with no tunnelling or recrossing. Every method takes PBEsol's prefactors, which treat the adatom alone, on a held slab, as a quantum harmonic oscillator. The prefactors haven't been checked against measurements, and an error of 0.1 eV in a barrier changes a rate 49-fold at 25 °C and 5.6-fold at 400 °C.", "hopping, in the easiest direction": {"prefactor": "6.1e12, 6.0e12, 5.9e12, 5.9e12 (from vibrations of 2.6, 2.6 and 7.8 THz at the site, and 2.1 and 4.4 THz across the saddle)", "note": "The barrier is under 3 kT from 25 °C in RPBE, and from 400 °C in PBEsol. The motion is then no longer by separate hops, and the rate is only a scale.", "PBEsol": "1.0e10, 3.7e10, 1.6e11, 3.5e11", "RPBE": "4.0e12, 4.3e12, 4.6e12, 4.9e12", "fastest_over_slowest": "3.9e2, 1.2e2, 30, 14"}}, "routes_in_PBEsol": {"barrier for hopping, in the easiest direction": "Routes of this height span the whole plane. On the corrected potential one of them has 12 moves, of 0.4, 2.1, 2.4, 0.4, 2.4, 2.1, 0.5, 2.7, 0.4, 2.8, 0.4 and 2.7 Å, and advances by (5.6, -9.7) Å."}, "sites_and_saddles_in_PBEsol": {"lowest site": {"place": "an fcc hollow (above no atom of the second layer)", "nearest_neighbours_A": "2 Ti at 2.23, 1 Ti at 2.24", "height_over_the_clean_slab's_outermost_atom_A": 1.06, "most_displaced_atom_of_the_slab": "Ti, by 0.52 Å", "adatom's_Hirshfeld_moment_muB_along_the_top_layer's": 0.0, "change_in_the_work_function_eV": -0.08, "atoms_around_the_adatom_A": "Mn 0.00 0.00 0.00; Ti -1.38 0.81 -1.56; Ti 0.01 -1.60 -1.56; Ti 1.40 0.81 -1.55; Ti -2.67 -1.55 -1.19; Ti 0.01 3.11 -1.19; Ti 2.70 -1.55 -1.19; Ti -1.43 -0.83 -3.73; Ti 0.01 1.67 -3.72; Ti 1.45 -0.83 -3.72"}, "saddle of the hop": {"energy_over_the_lowest_site_eV": 0.164, "place": "0.5 Å from an hcp hollow (above an atom of the second layer)", "nearest_neighbours_A": "1 Ti at 2.40, 2 Ti at 2.67", "height_over_the_clean_slab's_outermost_atom_A": 1.53, "most_displaced_atom_of_the_slab": "Ti, by 0.39 Å", "adatom's_Hirshfeld_moment_muB_along_the_top_layer's": -3.79, "change_in_the_work_function_eV": -0.17, "adatom's_rough_share_of_the_motion_along_the_path": 0.79, "atoms_around_the_adatom_A": "Mn 0.00 0.00 0.00; Ti -0.94 -0.54 -2.14; Ti 1.83 -0.51 -1.88; Ti 0.47 1.84 -1.88; Ti 0.46 -2.92 -1.65; Ti -2.30 1.86 -1.67; Ti -3.75 -0.51 -1.76; Ti -2.32 -3.00 -1.77"}, "other site 1": {"energy_over_the_lowest_site_eV": -0.001, "place": "an fcc hollow (above no atom of the second layer)", "nearest_neighbours_A": "1 Ti at 2.23, 2 Ti at 2.24", "height_over_the_clean_slab's_outermost_atom_A": 1.06, "most_displaced_atom_of_the_slab": "Ti, by 0.49 Å", "adatom's_Hirshfeld_moment_muB_along_the_top_layer's": 0.0, "change_in_the_work_function_eV": -0.08, "atoms_around_the_adatom_A": "Mn 0.00 0.00 0.00; Ti -1.38 0.80 -1.56; Ti 0.01 -1.61 -1.56; Ti 1.40 0.80 -1.55; Ti -2.68 -1.55 -1.19; Ti 0.01 3.11 -1.19; Ti 2.70 -1.55 -1.19; Ti -1.43 -0.83 -3.73; Ti 0.01 1.66 -3.72; Ti 1.45 -0.83 -3.72"}, "other site 2": {"energy_over_the_lowest_site_eV": -0.001, "place": "an fcc hollow (above no atom of the second layer)", "nearest_neighbours_A": "2 Ti at 2.23, 1 Ti at 2.24", "height_over_the_clean_slab's_outermost_atom_A": 1.06, "most_displaced_atom_of_the_slab": "Ti, by 0.50 Å", "adatom's_Hirshfeld_moment_muB_along_the_top_layer's": 0.0, "change_in_the_work_function_eV": -0.08, "atoms_around_the_adatom_A": "Mn 0.00 0.00 0.00; Ti -1.39 0.79 -1.56; Ti 1.40 0.79 -1.55; Ti 0.00 -1.62 -1.55; Ti 0.01 3.09 -1.19; Ti -2.69 -1.57 -1.19; Ti 2.69 -1.57 -1.19; Ti 0.01 1.65 -3.73; Ti -1.43 -0.85 -3.72; Ti 1.45 -0.84 -3.72"}, "other site 3": {"energy_over_the_lowest_site_eV": 0.0, "place": "an fcc hollow (above no atom of the second layer)", "nearest_neighbours_A": "2 Ti at 2.23, 1 Ti at 2.24", "height_over_the_clean_slab's_outermost_atom_A": 1.06, "most_displaced_atom_of_the_slab": "Ti, by 0.28 Å", "adatom's_Hirshfeld_moment_muB_along_the_top_layer's": 0.0, "change_in_the_work_function_eV": -0.08, "atoms_around_the_adatom_A": "Mn 0.00 0.00 0.00; Ti 1.39 0.79 -1.56; Ti -1.39 0.79 -1.56; Ti 0.00 -1.62 -1.56; Ti 0.00 3.09 -1.19; Ti 2.69 -1.57 -1.19; Ti -2.69 -1.56 -1.19; Ti 0.00 1.65 -3.73; Ti 1.44 -0.84 -3.72; Ti -1.44 -0.85 -3.72"}}, "in_the_other_searches": {"r²SCAN+rVV10": {"lowest site": {"place": "the site atop an atom", "nearest_neighbours_A": "1 Ti at 2.36", "size_of_the_adatom's_moment_muB": 4.62}}, "RPBE": {"lowest site": {"place": "a bridge", "nearest_neighbours_A": "1 Ti at 2.57, 1 Ti at 2.58, 1 Ti at 2.95", "size_of_the_adatom's_moment_muB": 3.93}, "saddle of the easiest hop": {"place": "0.5 Å from an hcp hollow (above an atom of the second layer)", "nearest_neighbours_A": "1 Ti at 2.53, 1 Ti at 2.78, 1 Ti at 2.80", "size_of_the_adatom's_moment_muB": 4.13}}}, "clean_surface": {"work_function_eV": {"PBEsol": 4.47, "r²SCAN+rVV10": 4.09, "RPBE": 4.13}, "top_layer's_d_band_centre_from_the_Fermi_level_eV": {"PBEsol": {"Ti": 1.12}}, "largest_Hirshfeld_moment_of_an_atom_muB": {"PBEsol": 0.34, "r²SCAN+rVV10": 1.49, "RPBE": 1.03}}, "free_atom": {"moment_muB": {"PBEsol": 5.0, "r²SCAN+rVV10": 5.0, "RPBE": 5.0}}, "notes_on_the_results": {"doubts": ["The search in PBEsol ended with a site or path that DFT hadn't converged and that might change a barrier.", "The search met a structure in which the atom has gone beneath the surface, or displaced or reacted with its atoms, and which is 0.72 eV lower in RPBE. So any barriers are those of a metastable adatom, and the barrier to that structure, which wasn't calculated, may be lower.", "At the lowest site an atom far from the adatom has moved by 0.5 Å, so its energy probably depends on the cell's size.", "At the saddle of the hop an atom far from the adatom has moved by 0.4 Å, so its energy probably depends on the cell's size.", "At the other site 2 an atom far from the adatom has moved by 0.4 Å, so its energy probably depends on the cell's size.", "For the clean slab, the program warned in PBEsol that it couldn't confirm the electronic state as the lowest.", "The methods give the adatom unlike spins at its lowest site, with 0.0 μB in PBEsol, 4.6 μB in r²SCAN+rVV10 and 3.9 μB in RPBE.", "The clean slab takes another structure in PBEsol than in r²SCAN+rVV10, so their values are for unlike surfaces."]}, "run_times": ["r²SCAN+rVV10 relaxation of a bulk metal in the DFT code (2 atoms): 12 s on 8 vCPUs (AMD EPYC).", "r²SCAN+rVV10 relaxation of a clean slab (64 atoms): 1,683 s on 16 vCPUs (AMD EPYC).", "PBEsol relaxation of a bulk metal in the DFT code (2 atoms): 9 s on 8 vCPUs (AMD EPYC).", "PBEsol relaxation of a clean slab, 2 runs (64 atoms): 147 to 1,317 s each on 16 vCPUs (Intel Xeon).", "search for sites and paths on the learned potential PET-OMat-S v1.0.0 (65 atoms): 537 s on 8 vCPUs (AMD EPYC).", "PBEsol single points that steer the search in the DFT code, 44 runs (65 atoms): 18 to 51 s each on one H100.", "search for sites and paths on the learned potential PET-OMat-S v1.0.0, corrected to the DFT points so far, 14 runs (65 atoms): 280 to 1,319 s each on 16 vCPUs (AMD EPYC, Intel Xeon).", "PBEsol points that settle a minimum, and its search for lower states, in the DFT code, 12 runs (65 atoms): 40 to 117 s each on one H100.", "PBEsol points that settle a saddle, and its search for lower states, in the DFT code, 15 runs (65 atoms): 62 to 216 s each on one H100.", "PBEsol single point of a clean slab, with the search for lower states, in the DFT code (64 atoms): 694 s on 16 vCPUs (Intel Xeon).", "PBEsol states of a free atom in the DFT code (1 atoms): 10 s on 8 vCPUs (AMD EPYC).", "PBEsol single points for the adatom's vibrations in the DFT code, 2 runs (65 atoms): 22 to 34 s each on one H100.", "r²SCAN+rVV10 single point of a clean slab, with the search for lower states, in the DFT code (64 atoms): 533 s on 16 vCPUs (AMD EPYC).", "r²SCAN+rVV10 states of a free atom in the DFT code (1 atoms): 39 s on 8 vCPUs (AMD EPYC).", "r²SCAN+rVV10 points that settle a saddle, and its search for lower states, in the DFT code, 11 runs (65 atoms): 75 to 307 s each on one H100.", "r²SCAN+rVV10 points that settle a minimum, and its search for lower states, in the DFT code, 4 runs (65 atoms): 61 to 167 s each on one H100.", "search for sites and paths on the learned potential PET-OMat-S v1.0.0, corrected to the DFT points so far, 10 runs (65 atoms): 128 to 710 s each on 8 vCPUs (AMD EPYC, Intel Xeon).", "RPBE relaxation of a bulk metal in the DFT code (2 atoms): 9 s on 8 vCPUs (AMD EPYC).", "RPBE relaxation of a clean slab, 2 runs (64 atoms): 71 to 881 s each on 16 vCPUs (Intel Xeon, Intel Xeon 6975P-C).", "RPBE single point of a clean slab, with the search for lower states, in the DFT code (64 atoms): 1,056 s on 16 vCPUs (AMD EPYC 9755).", "RPBE states of a free atom in the DFT code (1 atoms): 13 s on 8 vCPUs (AMD EPYC).", "RPBE points that settle a saddle, and its search for lower states, in the DFT code, 7 runs (65 atoms): 84 to 298 s each on one H100.", "RPBE points that settle a minimum, and its search for lower states, in the DFT code, 8 runs (65 atoms): 37 to 134 s each on one H100.", "RPBE single points that steer the search in the DFT code (65 atoms): 30 s on one H100."]}